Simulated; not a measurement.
{"film": "amorphous In–Ga–Zn oxide (In:Ga:Zn = 1:4:1)", "defect": "one added H", "series": "Added H atoms in amorphous In–Ga–Zn oxide (In:Ga:Zn = 1:4:1), from site to site", "method": "Plane-wave PAW DFT in our DFT code, at the one k-point (¼, ¼, ¼) and at the film's own fixed lattice. r²SCAN found the structures, with the middle of a smooth cutoff at 330 eV in the searches and then at 540 eV. HSE06, DD-PBE0 and HISS are single points at those structures, at 510 eV. DD-PBE0 has 1/ε∞ = 0.294 of exact exchange, by the film's calculated ε∞, and HISS is a double range-separated hybrid. An even number of electrons was relaxed without spin, and then tested for a lower magnetic state in r²SCAN, but in the hybrids only at saddles with a narrow gap. \"HSE06, relaxed\" is no single point, but has each structure converged again in HSE06. At each charge DFT relaxed starting structures about the site, and for a full shell that stayed there a learned potential proposed more. The lowest form at the site was taken, which needn't be the lowest in the cell. Where hops were searched, it then settled, step by step, into any lower minimum that it reaches with its electrons kept, either over less than 0.2 eV or, if that minimum is no hop away, by a way no higher than its lowest hop. Values are for the settled form unless they say otherwise. H was searched throughout one sphere, of radius 3.5 Å about an O, so its forms lie at different places. At +1 it's a hydroxyl. At −1 it was searched as H⁻ on metal, and separately as a hydroxyl beside two electrons that metals trap within 4.2 Å of the H, and a level takes the lower of those in each method unless it says otherwise. That second search mostly began by drawing two metals together as the O between them made way. It had no learned potential, hops or settling, so how fast its form arises is unknown, and charge 0 wasn't started from it. A hop moves an O or H by over 1.5 Å to another site, or changes what an H is bonded to. It keeps any trapped electrons at every minimum and saddle on its way, and in r²SCAN has a barrier back of at least 0.15 eV. Its barrier is r²SCAN's highest saddle over the start, with no zero-point energy or correction for images. Where it has several, those within 0.1 eV of that one were tested too, and some lower ones, as where its prefactor is large. Its rate adds the waiting time over any of them that lengthens the wait by a quarter or more in some method. An untested one may still be the slowest. A rate is along that one way, and counts no time in any minimum but the start. A hop's end may fall further. A single hop may be undone, so these aren't the activation energies of diffusion. Climbing-image nudged elastic bands (NEBs) ran towards the likeliest neighbouring minima. A saddle was sought at each hump, and any that converged was relaxed down both sides, until saddles, or NEBs with no hump, joined the two ends, or a few rounds had run. The lowest hops found are given, with each sort of end in turn. Rates are from harmonic transition-state theory with quantum modes and no thermal expansion, times Skodje and Truhlar's tunnelling factor for a parabolic barrier. A prefactor is one saddle's rate divided by exp(−barrier/kT), so it includes the zero-point energy, which the barrier leaves out. Every method's rate has r²SCAN's prefactor, in which any other mode within 15 cm⁻¹ of zero counts as 15. The modes are the whole cell's, at the lower cutoff. Structures and charges are r²SCAN's. In, Ga and Zn count as bonded to O within 2.65, 2.35 and 2.5 Å, and to H within 2.45, 2.2 and 2.25. A bond to O is broken or made if it passes that by 0.15 Å on both sides. Coordinates are in Å from the O, the vacant site, the H or the middle of two H.", "film's_making": "The film is modelled by 8 cubic, periodic and stoichiometric cells of 174 atoms, with no surface and no hydrogen of their own. A learned potential cooled each from a melt, at 10 K/ps from 1,900 to 700 K, at no pressure. r²SCAN relaxed the cells to zero pressure, though a cube keeps a shear stress of about 1 GPa, and aged them: it put a vacancy (neutral, and +2) or a proton at each O, or a hydride beside each metal atom, relaxed, undid that and relaxed again, and kept any form that was over 0.04 eV lower with no O–O or metal–metal bond. A wider search can still find lower ones. A sputtered or ALD film isn't made so, and its structure may differ.", "known_errors": "At 34 sites r²SCAN's search was repeated with twice the effort and another seed. Of their 50 lowest barriers, 37 stayed within 0.05 eV. The rest moved by a median of 24%, and three several-fold, mostly as the defect began in another form. At the full cutoff and with opposite finite differences, 12 hops' r²SCAN prefactors moved by 0.08 of a decade (root mean square; 20%), but the harmonic approximation itself wasn't tested. Converged again in cells eight times as large, in r²SCAN at the lower cutoff, 61 barriers moved by 0.10 eV (root mean square; 12% of their mean), and most where the defect rearranges the film widely. Nine more had saddles whose filled level lay over r²SCAN's conduction edge or within 0.3 eV of it, and at least four of those ionised. Even with their electrons kept at the defect, the nine fell by 25% on average (17% in HSE06 at those structures), and two by over 75%. At the same structures, 31 r²SCAN barriers differed in VASP by 0.05 eV (root mean square; 6%). Against the RPA at the same structures, 36 barriers of defects with H were on average 12% lower in r²SCAN, and 7 to 8% in HSE06 and DD-PBE0, while HISS's scattered by 12%. For 24 of bare vacancies, the root mean square difference was 5% in HSE06 and DD-PBE0, 10% in r²SCAN and 14% in HISS. ", "lab_check": "We found no measurement of single hops in a film, or of H⁻'s, so only H⁺'s long-range diffusion was tested. For H⁺ in crystalline In₂O₃, HSE06's diffusivity at 450 °C was 6 times the measured one, within our bar of 30 times, but its activation energy was 44% (0.21 eV) too high, which misses our bar of 25%. In amorphous InGaZnO₄, HSE06's diffusivity (a geometric mean of eight cells) was off from four measured ones by a factor of 12 (from the logarithms' root mean square), within the bar of 30, being about 12 times too low at 100 °C and 19 times too high at 400. Its activation energy was 54% (0.44 eV) over the slope through those four, which misses the bar of 25%, and the other methods' were 46 to 68% over. The search was widened after the first comparison, in which HSE06 had a factor of 14 and 61%. The four are from one study, by way of a later paper's figure, of films rich in H whose ratio we took to be 1:1:1, and don't lie on one line: deuterium's slope up to 200 °C is 0.89 eV, and H's from 300 °C is 1.29. In crystalline ZnO, where we set no bar as measured slopes disagree, HSE06's diffusivity at 300 °C was about 85 times two measured ones, which traps may lower. Models of films' anneals and transistors' drift that were built on like calculations have missed their tests against measurements.", "cell": {"atoms": "In12 Ga48 Zn12 O102", "side_Å": 12.87, "film's_density_g/cm³": 5.53}, "site": "cell 4, site 112, an O that was chosen at random, apart from its cell's others", "charges": [{"charge": "+1", "start": {"hydrogen_is": "a hydroxyl", "hydrogen": [{"nearest_O_Å": 0.97, "next_O_Å": 2.46, "between_those_O_Å": 3.02, "nearest_O's_metals": "Zn at 2.01 Å (4 O), In at 2.27 Å (5 O), In at 2.62 Å (7 O)", "Bader_charge_e": 0.57}]}, "search": "15 relaxations at neighbouring places, 28 NEBs and 33 saddles", "hops": [{"hop": "the proton moves to another O", "saddles_on_the_way": 2, "H_moves_Å": [2.11], "film's_change": {"furthest_move": "Zn by 0.61 Å", "move_over_0.5_Å": "1 Zn", "bonds_broken": "1 Zn–O"}, "saddle": {"its_unstable_mode_moves_most": "H", "hydrogen": [{"nearest_O_Å": 1.162, "next_O_Å": 1.3, "between_those_O_Å": 2.41, "nearest_O's_metals": "Zn at 2.09 Å (5 O), Ga at 2.10 Å (5 O), In at 2.17 Å (7 O)", "Bader_charge_e": 0.61}], "atoms_within_3.5_Å_of_the_moving_H_xyz": "H 0.00 0.00 0.00; O -0.73 -0.64 0.64; O 0.40 0.62 -1.07; In -1.50 -0.96 -1.36; Zn -1.70 0.95 1.59; Zn 0.06 2.52 -0.97; Ga 0.16 -2.42 1.31; O 0.23 -2.77 -0.55; In 2.46 0.53 -1.61; O -1.21 2.71 0.78; O -2.65 1.14 -1.38; O -0.44 0.91 3.07; O 1.91 -2.22 1.84", "imaginary_wavenumber_cm⁻¹": 792}, "end": {"hydrogen_is": "a hydroxyl", "hydrogen": [{"nearest_O_Å": 0.975, "next_O_Å": 2.07, "between_those_O_Å": 3.02, "nearest_O's_metals": "Ga at 2.02 Å (5 O), In at 2.25 Å (6 O), In at 2.27 Å (5 O)", "Bader_charge_e": 0.59}]}, "end_over_the_start_eV": {"r²SCAN": 0.47, "HSE06": 0.48, "DD-PBE0": 0.47, "HISS": 0.42, "HSE06, relaxed": 0.49}, "barrier_eV": {"r²SCAN": 0.69, "HSE06": 0.74, "DD-PBE0": 0.79, "HISS": 0.87, "HSE06, relaxed": 0.74}, "barrier's_range_across_methods": {"eV": 0.18, "percent_of_their_mean": 23}, "zero-point_change_eV": -0.14, "other_saddles_that_slow_it": [{"over_r²SCAN's_highest_eV": {"r²SCAN": -0.06, "HSE06": -0.06, "DD-PBE0": -0.09, "HISS": -0.17}, "imaginary_wavenumber_cm⁻¹": 115, "zero-point_change_eV": -0.02, "prefactor_THz": {"100 °C": 6.3, "250 °C": 5.7, "400 °C": 5.5}}], "rates": {"100 °C": {"prefactor_THz": 290.0, "log10_of_the_rate_per_second": {"r²SCAN": 4.2, "HSE06": 3.6, "DD-PBE0": 3.3, "HISS": 2.6, "HSE06, relaxed": 3.6}, "range_in_decades": 1.5, "H's_rate_over_D's": 1.4}, "250 °C": {"prefactor_THz": 100.0, "log10_of_the_rate_per_second": {"r²SCAN": 6.5, "HSE06": 6.1, "DD-PBE0": 5.9, "HISS": 5.5, "HSE06, relaxed": 6.2}, "range_in_decades": 1.1, "H's_rate_over_D's": 1.4}, "400 °C": {"prefactor_THz": 57.0, "log10_of_the_rate_per_second": {"r²SCAN": 7.9, "HSE06": 7.5, "DD-PBE0": 7.4, "HISS": 7.1, "HSE06, relaxed": 7.6}, "range_in_decades": 0.8, "H's_rate_over_D's": 1.3}}, "notes": ["Its rates, and H's over D's (in r²SCAN), count the other saddle given too, while the barrier and the prefactor beside them are those of r²SCAN's highest alone. A height over it is from single points at both saddles, as the search left them, with spin tested only at a narrow gap. Relaxed HSE06 takes HSE06's."]}, {"hop": "the proton moves to another O", "saddles_on_the_way": 3, "H_moves_Å": [2.64], "film's_change": {"furthest_move": "O by 0.55 Å", "move_over_0.5_Å": "1 O"}, "saddle": {"its_unstable_mode_moves_most": "H", "hydrogen": [{"nearest_O_Å": 1.21, "next_O_Å": 1.26, "between_those_O_Å": 2.44, "nearest_O's_metals": "Zn at 2.05 Å (4 O), In at 2.22 Å (5 O), In at 2.37 Å (7 O)", "Bader_charge_e": 0.6}], "atoms_within_3.5_Å_of_the_moving_H_xyz": "H 0.00 0.00 0.00; O 1.12 -0.39 0.24; O -1.25 0.14 -0.01; Zn 1.30 1.53 0.93; In -0.29 -2.28 0.22; O -0.85 -1.76 -1.82; Ga -1.92 1.79 0.61; O -0.39 2.78 0.51; In -2.05 0.04 -2.03; O 0.42 1.43 2.68; Zn -0.48 -0.34 3.11; O -0.12 -2.31 2.36; In 3.31 -0.56 -0.11; O -2.41 -2.33 0.95", "imaginary_wavenumber_cm⁻¹": 1016}, "end": {"hydrogen_is": "a hydroxyl", "hydrogen": [{"nearest_O_Å": 0.991, "next_O_Å": 1.76, "between_those_O_Å": 2.69, "nearest_O's_metals": "Ga at 1.90 Å (4 O), In at 2.19 Å (6 O)", "Bader_charge_e": 0.61}]}, "end_over_the_start_eV": {"r²SCAN": 0.53, "HSE06": 0.5, "DD-PBE0": 0.5, "HISS": 0.47, "HSE06, relaxed": 0.5}, "barrier_eV": {"r²SCAN": 0.75, "HSE06": 0.77, "DD-PBE0": 0.8, "HISS": 0.87, "HSE06, relaxed": 0.77}, "barrier's_range_across_methods": {"eV": 0.11, "percent_of_their_mean": 14}, "zero-point_change_eV": -0.16, "other_saddles_that_slow_it": [{"over_r²SCAN's_highest_eV": {"r²SCAN": -0.19, "HSE06": -0.23, "DD-PBE0": -0.28, "HISS": -0.37}, "imaginary_wavenumber_cm⁻¹": 493, "zero-point_change_eV": -0.03, "prefactor_THz": {"100 °C": 25.0, "250 °C": 23.0, "400 °C": 22.0}}], "rates": {"100 °C": {"prefactor_THz": 1600.0, "log10_of_the_rate_per_second": {"r²SCAN": 4.9, "HSE06": 4.8, "DD-PBE0": 4.4, "HISS": 3.5, "HSE06, relaxed": 4.8}, "range_in_decades": 1.4, "H's_rate_over_D's": 4.2}, "250 °C": {"prefactor_THz": 380.0, "log10_of_the_rate_per_second": {"r²SCAN": 7.2, "HSE06": 7.2, "DD-PBE0": 6.8, "HISS": 6.2, "HSE06, relaxed": 7.1}, "range_in_decades": 1.0, "H's_rate_over_D's": 2.8}, "400 °C": {"prefactor_THz": 180.0, "log10_of_the_rate_per_second": {"r²SCAN": 8.5, "HSE06": 8.5, "DD-PBE0": 8.2, "HISS": 7.8, "HSE06, relaxed": 8.4}, "range_in_decades": 0.7, "H's_rate_over_D's": 2.2}}, "notes": ["Its rates, and H's over D's (in r²SCAN), count the other saddle given too, while the barrier and the prefactor beside them are those of r²SCAN's highest alone. A height over it is from single points at both saddles, as the search left them, with spin tested only at a narrow gap. Relaxed HSE06 takes HSE06's."]}, {"hop": "the proton moves to another O", "saddles_on_the_way": 3, "H_moves_Å": [2.36], "film's_change": {"furthest_move": "O by 1.06 Å", "move_over_0.5_Å": "4 O, 2 Zn and 1 Ga", "bonds_broken": "1 In–O, 3 Ga–O and 3 Zn–O", "bonds_made": "1 Ga–O and 2 Zn–O"}, "saddle": {"its_unstable_mode_moves_most": "H", "hydrogen": [{"nearest_O_Å": 1.228, "next_O_Å": 1.28, "between_those_O_Å": 2.49, "nearest_O's_metals": "Ga at 1.83 Å (4 O), Ga at 2.05 Å (5 O)", "Bader_charge_e": 0.62}], "atoms_within_3.5_Å_of_the_moving_H_xyz": "H 0.00 0.00 0.00; O 0.72 -0.41 0.91; O -0.56 0.27 -1.12; In 1.39 0.22 -2.06; Zn -1.10 2.15 -1.28; O 2.03 1.83 -0.75; Ga 2.00 -1.96 0.51; Ga 1.20 0.07 2.60; O -2.40 -1.65 0.40; O 2.80 -0.80 -0.76; Ga -1.01 -2.85 0.94; In -2.52 -1.24 -1.64; O -1.88 0.63 2.61; O -0.77 -3.04 -1.01; O 0.74 -2.84 1.59; O -2.41 2.46 0.37", "imaginary_wavenumber_cm⁻¹": 1156}, "end": {"hydrogen_is": "a hydroxyl", "hydrogen": [{"nearest_O_Å": 0.983, "next_O_Å": 1.84, "between_those_O_Å": 2.77, "nearest_O's_metals": "Ga at 1.83 Å (4 O), Ga at 2.09 Å (5 O)", "Bader_charge_e": 0.62}]}, "end_over_the_start_eV": {"r²SCAN": 0.08, "HSE06": -0.03, "DD-PBE0": -0.08, "HISS": -0.27, "HSE06, relaxed": -0.03}, "barrier_eV": {"r²SCAN": 0.81, "HSE06": 0.76, "DD-PBE0": 0.77, "HISS": 0.69, "HSE06, relaxed": 0.77}, "barrier's_range_across_methods": {"eV": 0.13, "percent_of_their_mean": 17}, "zero-point_change_eV": -0.12, "rates": {"100 °C": {"prefactor_THz": 4100.0, "log10_of_the_rate_per_second": {"r²SCAN": 4.6, "HSE06": 5.3, "DD-PBE0": 5.2, "HISS": 6.3, "HSE06, relaxed": 5.3}, "range_in_decades": 1.7, "H's_rate_over_D's": 7.1}, "250 °C": {"prefactor_THz": 940.0, "log10_of_the_rate_per_second": {"r²SCAN": 7.1, "HSE06": 7.6, "DD-PBE0": 7.6, "HISS": 8.4, "HSE06, relaxed": 7.6}, "range_in_decades": 1.2, "H's_rate_over_D's": 3.7}, "400 °C": {"prefactor_THz": 470.0, "log10_of_the_rate_per_second": {"r²SCAN": 8.6, "HSE06": 8.9, "DD-PBE0": 8.9, "HISS": 9.5, "HSE06, relaxed": 8.9}, "range_in_decades": 0.9, "H's_rate_over_D's": 2.7}}}]}, {"charge": "−1", "start": {"hydrogen_is": "H on metal", "hydrogen": [{"nearest_O_Å": 2.44, "its_metals": "Ga at 1.68 Å (4 O), Zn at 1.86 Å (4 O)", "Bader_charge_e": -0.46}]}, "search": "43 relaxations at neighbouring places, 20 NEBs and 26 saddles", "ionising": "It can give electrons to the conduction band, as it becomes a hydroxyl. In r²SCAN the lowest such way found has its top 1.12 eV over the start. That is only an upper bound, and has no rate, since the band lies well over its true edge at this k-point.", "hops": [{"hop": "H moves among the metals", "saddles_on_the_way": 2, "H_moves_Å": [2.21], "film's_change": {"furthest_move": "O by 1.00 Å", "move_over_0.5_Å": "2 O, 1 Ga and 1 Zn", "bonds_broken": "1 Ga–O and 1 Zn–O", "bonds_made": "1 Ga–O and 1 Zn–O"}, "saddle": {"its_unstable_mode_moves_most": "H", "hydrogen": [{"nearest_O_Å": 2.468, "its_metals": "Zn at 1.63 Å (3 O)", "Bader_charge_e": -0.44}], "atoms_within_3.5_Å_of_the_moving_H_xyz": "H 0.00 0.00 0.00; Zn -0.22 -0.20 -1.60; Ga -1.20 1.64 0.86; O -2.40 0.30 0.50; O 0.27 2.71 0.41; O 1.06 1.14 -2.41; O -1.76 1.12 -1.97; O 2.66 -0.57 -1.06; Ga -0.07 -0.31 2.99; O -0.88 -1.78 2.28; O -0.68 1.39 2.68; Zn -2.47 -1.47 1.18; Zn 0.59 2.79 -1.48; O -0.19 -2.05 -2.50; O 1.76 -0.57 2.91; Ga -3.26 0.25 -1.21", "imaginary_wavenumber_cm⁻¹": 98}, "end": {"hydrogen_is": "H on metal", "hydrogen": [{"nearest_O_Å": 2.519, "its_metals": "Zn at 1.66 Å (3 O), Zn at 1.90 Å (4 O)", "Bader_charge_e": -0.43}]}, "end_over_the_start_eV": {"r²SCAN": 0.1, "HSE06": 0.08, "DD-PBE0": 0.08, "HISS": 0.05, "HSE06, relaxed": 0.07}, "barrier_eV": {"r²SCAN": 0.38, "HSE06": 0.36, "DD-PBE0": 0.35, "HISS": 0.3, "HSE06, relaxed": 0.35}, "barrier's_range_across_methods": {"eV": 0.08, "percent_of_their_mean": 23}, "zero-point_change_eV": -0.01, "other_saddles_that_slow_it": [{"over_r²SCAN's_highest_eV": {"r²SCAN": -0.25, "HSE06": -0.2, "DD-PBE0": -0.17, "HISS": -0.09}, "imaginary_wavenumber_cm⁻¹": 89, "zero-point_change_eV": -0.02, "prefactor_THz": {"100 °C": 11.0, "250 °C": 11.0, "400 °C": 10.0}}], "rates": {"100 °C": {"prefactor_THz": 54.0, "log10_of_the_rate_per_second": {"r²SCAN": 8.6, "HSE06": 8.9, "DD-PBE0": 9.1, "HISS": 9.6, "HSE06, relaxed": 9.0}, "range_in_decades": 1.0, "H's_rate_over_D's": 1.2}, "250 °C": {"prefactor_THz": 55.0, "log10_of_the_rate_per_second": {"r²SCAN": 10.0, "HSE06": 10.3, "DD-PBE0": 10.4, "HISS": 10.6, "HSE06, relaxed": 10.4}, "range_in_decades": 0.6, "H's_rate_over_D's": 1.1}, "400 °C": {"prefactor_THz": 55.0, "log10_of_the_rate_per_second": {"r²SCAN": 10.9, "HSE06": 11.0, "DD-PBE0": 11.0, "HISS": 11.2, "HSE06, relaxed": 11.1}, "range_in_decades": 0.3, "H's_rate_over_D's": 1.1}}, "notes": ["Its rates, and H's over D's (in r²SCAN), count the other saddle given too, while the barrier and the prefactor beside them are those of r²SCAN's highest alone. A height over it is from single points at both saddles, as the search left them, with spin tested only at a narrow gap. Relaxed HSE06 takes HSE06's."]}, {"hop": "from H on metal to a hydroxyl", "saddles_on_the_way": 3, "H_moves_Å": [3.38], "film's_change": {"furthest_move": "Ga by 2.30 Å", "move_over_0.5_Å": "2 Ga and 2 O", "bonds_broken": "3 Ga–O", "bonds_made": "1 Ga–O"}, "saddle": {"its_unstable_mode_moves_most": "H", "hydrogen": [{"nearest_O_Å": 1.359, "next_O_Å": 2.61, "between_those_O_Å": 3.33, "nearest_O's_metals": "Ga at 1.86 Å (4 O), In at 2.04 Å (6 O)", "its_metals": "Ga at 1.57 Å (3 O), Ga at 2.10 Å (4 O)", "Bader_charge_e": -0.02}], "atoms_within_3.5_Å_of_the_moving_H_xyz": "H 0.00 0.00 0.00; O -0.61 1.20 0.16; Ga 0.32 -1.52 0.22; Ga -1.19 0.77 -1.55; O -0.32 -1.46 2.14; O 0.39 1.56 -2.19; O 2.16 -1.70 0.50; Ga 1.51 2.26 -0.89; O -1.65 -0.91 -2.29; O 2.83 1.03 -0.37; In -1.89 1.72 1.66; Ga 2.90 -0.15 1.06; O 1.88 0.52 2.41; O -0.41 -3.09 -0.32", "imaginary_wavenumber_cm⁻¹": 708}, "end": {"hydrogen_is": "a hydroxyl", "hydrogen": [{"nearest_O_Å": 1.002, "next_O_Å": 1.65, "between_those_O_Å": 2.57, "nearest_O's_metals": "Ga at 1.88 Å (4 O), In at 2.15 Å (6 O)", "Bader_charge_e": 0.65}], "trapped_electrons": {"of_the_highest_filled_level": "Ga with 3 O has 33% (and gains 0.95 e), Zn with 4 O has 9% (and gains 0.14 e)", "closest_of_those_metals": "Ga–Zn at 2.76 Å, against 4.76 in the perfect film"}}, "end_over_the_start_eV": {"r²SCAN": 0.53, "HSE06": 0.45, "DD-PBE0": 0.53, "HISS": 0.72, "HSE06, relaxed": 0.43}, "barrier_eV": {"r²SCAN": 1.85, "HSE06": 1.86, "DD-PBE0": 1.9, "HISS": 1.98, "HSE06, relaxed": 1.86}, "barrier's_range_across_methods": {"eV": 0.13, "percent_of_their_mean": 7}, "zero-point_change_eV": -0.05, "rates": {"100 °C": {"prefactor_THz": 290.0, "log10_of_the_rate_per_second": {"HSE06": -10.7, "DD-PBE0": -11.2, "HISS": -12.2, "HSE06, relaxed": -10.6}, "range_in_decades": 1.6, "H's_rate_over_D's": 1.9}, "250 °C": {"prefactor_THz": 220.0, "log10_of_the_rate_per_second": {"HSE06": -3.6, "DD-PBE0": -3.9, "HISS": -4.7, "HSE06, relaxed": -3.5}, "range_in_decades": 1.2, "H's_rate_over_D's": 1.6}, "400 °C": {"prefactor_THz": 190.0, "log10_of_the_rate_per_second": {"HSE06": 0.3, "DD-PBE0": 0.1, "HISS": -0.5, "HSE06, relaxed": 0.4}, "range_in_decades": 0.9, "H's_rate_over_D's": 1.5}}, "notes": ["At the saddle, in r²SCAN, the highest filled level lies over the conduction edge or within 0.3 eV of it, so in a larger cell the band may take its electrons.", "At the end, in r²SCAN, the highest filled level lies over the conduction edge or within 0.3 eV of it, so in a larger cell the band may take its electrons."]}]}], "note_on_the_runs": "A run of rough relaxations has up to four, with the time of all and the steps of the longest.", "run_times": ["rough r²SCAN relaxations of a search, in our DFT code, 16 runs (175 atoms): 189 to 851 s each on 4 vCPUs (AMD EPYC, Intel Xeon).", "rough r²SCAN bands, with their saddles and descents, in our DFT code, 47 runs (175 atoms): 123 to 12,390 s each on 4 vCPUs (AMD EPYC, Intel Xeon).", "rough r²SCAN bands, with their saddles and descents, in our DFT code (175 atoms): 1,771 s on 8 vCPUs (Intel Xeon).", "r²SCAN saddle search and single point, in our DFT code, 6 runs (175 atoms): 233 to 572 s each on 8 vCPUs (AMD EPYC, Intel Xeon).", "single points in HSE06, DD-PBE0, HISS, with the search for lower states, in our DFT code, 10 runs (175 atoms): 43 to 104 s each on one H100.", "HSE06 saddle search and single point, in our DFT code, 5 runs (175 atoms): 31 to 38 s each on one H100.", "r²SCAN relaxation and single point, in our DFT code, 5 runs (175 atoms): 185 to 852 s each on 8 vCPUs (AMD EPYC, Intel Xeon).", "HSE06 relaxation and single point, in our DFT code, 5 runs (175 atoms): 23 to 39 s each on one H100.", "the whole cell's rough r²SCAN force constants, by finite differences, in our DFT code, 10 runs (175 atoms): 193 to 233 s each on one H100.", "single points in r²SCAN, HSE06, DD-PBE0, HISS, with the search for lower states, in our DFT code, 6 runs (175 atoms): 42 to 63 s each on one H100."]}